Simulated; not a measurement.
{"formula": "Sr6Sn2ON", "space_group": "Fm-3m", "property": "optical response and colour of a metal", "method": {"name": "r²SCAN+rVV10", "program": "dft", "known_error": "In our tests on 21 metals, its reflectance near 633 nm missed the measured one by 4 percentage points in the median, but by 19 to 28 in copper, TiN and AuAl₂, and in an earlier test by 38 in VN."}, "notes": ["The spectrum is that of independent particles, without local fields or spin–orbit coupling. The free electrons' damping isn't calculated, but taken as 0.1 eV. The transitions between bands are smeared by 0.1 eV, and their lifetimes, which would smooth peaks and dips, are left out.", "A reflectance is a flat surface's at normal incidence, and the colour is that of its mirror reflection in daylight. They and ε are means over polarisations. The film is free-standing and has that mean ε, and the sunlight is AM1.5G. The sphere is far smaller than the wavelength, and a value for a range is a mean over photon energy.", "The lowest plasmon is taken as the first energy at which ε₁ rises through zero with an ε₂ under 2, or under 5 if that zero is sharp. The strongest peak of energy loss can lie far higher. Over 8 eV ε₁ often grazes zero, so the plasmon can be many eV wide, and another zero could have counted. Its energy hasn't been tested against measurement."], "structure": {"cell": {"a": 10.324}, "sites": [["Sr", "24e", 0.2517, 0, 0], ["Sn", "8c", 0.25, 0.25, 0.25], ["O", "4a", 0, 0, 0], ["N", "4b", 0.5, 0.5, 0.5]], "relaxed_in": "r²SCAN+rVV10", "starting_structure": "a calculated one from the Materials Project"}, "values": {"unscreened_plasma_energy_of_free_electrons_eV": 2.42, "lowest_plasmon_eV": 8.04, "interband_onset_eV": null, "reflectance_percent": {"450 nm": 30, "550 nm": 29, "633 nm": 25, "650 nm": 24}, "permittivity_at_633_nm": {"ε1": 8.6, "ε2": 2.1}, "interband_ε2": {"0.5 eV": 6.4, "0.75 eV": 3.7, "1 eV": 3.7, "1.25 eV": 1.8, "1.5 eV": 1.1, "2 eV": 2.4, "3 eV": 8.0, "5 eV": 5.5}, "colour_CIELAB": {"L*": 60, "a*": -2, "b*": -4, "C*": 4}, "sunlight_absorbed_by_an_opaque_piece_percent": 71, "daylight_through_a_10_nm_film_percent": 58, "absorption_of_a_small_sphere_in_water_um2_per_um3": {"400 to 700 nm": 7.5, "700 to 1350 nm": 8.0}, "mean_interband_ε2_from_800_to_2500_nm": 3.1}, "ground_state": {"method": "r²SCAN+rVV10", "program": "dft", "energy_above_hull_meV_per_atom": 0, "magnetic_order": "none"}, "notes_on_the_results": {"notes": ["The mean ε₁ first rises through zero at 0.98 eV, but with an ε₂ of 4.2 that is too damped to count as a plasmon. With such a loss a zero counts only if its width is under a fifth of its energy, and this one's width is 0.69 eV. The lowest zero that is sharp, or has little loss, is the plasmon at 8.04 eV.", "Up to 8 eV, the mean ε₂ of the transitions between bands has a local peak of 13 at 3.7 eV. It is already over 1 at 0.3 eV, the lowest energy that is looked at, so no onset is given. But it falls under 1 higher up. Counting only energies below 5 eV, it stays there longest from 1.59 eV, and that stretch ends at 1.81 eV. A clear window, in which it stays under 1 just above the plasmon, is looked for only where the plasmon lies under 5 eV.", "Between 0.5 and 5 eV, a small sphere of it in water absorbs with its most prominent peak at 0.84 eV, where its cross-section for each volume is 21 μm² per μm³ and ε is −2.9 + 4.2i. By 5 eV that cross-section has risen further, to 80. The sphere's plasmon needs ε₁ near −3.5 and a small ε₂."]}, "run_times": {"this_property": ["r²SCAN+rVV10 single point with independent-particle optics (10 atoms, 6×6×6 k-mesh, 106 empty bands): 12 min on 4 vCPUs (AMD EPYC)."]}}